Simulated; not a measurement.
{"formula": "CuAsCl", "space_group": "R-3m", "property": "Bader charges", "method": {"name": "r²SCAN+rVV10, with Bader's analysis of the density", "program": "our DFT code", "known_error": "In our tests on over 100 crystals, our DFT code's and VASP's mean charges of an element differed by 0.01 e in the median, and by about 0.3 e at most, in perchlorates, where our DFT code's match a calculation with all the electrons."}, "notes": ["A Bader charge is not an oxidation state: in a salt it's usually smaller, and in an alloy it also counts how the atoms share the space.", "Our own script averages the atoms' charges, and gives any maximum of the density on a bond between two like atoms of a non-metal or metalloid to those atoms.", "The remaining notes are on the crystal's structure and ground state.", "r²SCAN binds monovalent Cu in halides too weakly against divalent Cu and the metal, by 0.3 to 0.5 eV for each Cu atom in our tests against measurement. So it makes the real CuCl, CuBr and CuI unstable, and halides with less Cu too stable.", "r²SCAN+rVV10 puts Cu's and Ag's filled d levels too high, so such a compound's gap is typically 1 to 2 eV too narrow, and can close."], "values": {"mean_charges_e": {"Cu": 0.59, "As": 0.0, "Cl": -0.6}, "mean_basin_volumes_Å3": {"Cu": 14.0, "As": 22.4, "Cl": 25.5}}, "structure": {"cell": {"a": 3.671, "c": 31.851}, "sites": [["Cu", "6c", 0, 0, 0.0738], ["As", "6c", 0, 0, 0.1456], ["Cl", "6c", 0, 0, 0.3791]], "relaxed_in": "r²SCAN+rVV10", "starting_structure": "a calculated one from the Alexandria database"}, "ground_state": {"method": "r²SCAN+rVV10", "program": "our DFT code", "energy_above_hull_meV_per_atom": 8, "magnetic_order": "none"}, "notes_on_the_results": {"notes": ["The remaining notes are on the crystal's structure and ground state.", "The crystal's relaxation began in space group C2/m with 6 atoms in the primitive cell, and ended within 0.03 Å of the higher symmetry of space group R-3m.", "The crystal lies 8 meV per atom above another structure of this formula, one from our own calculations in space group P-3m1."]}, "run_times": {"this_property": ["Our DFT code, r²SCAN+rVV10 single point with Bader charges (6 atoms, 300 k-points): 25 s on 4 vCPUs (Intel Xeon)."]}}